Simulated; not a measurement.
{"fragment": "SiI4", "formula": "SiI4", "face": "ScSi(010)", "about": "Part of a network of reactions for the thermal atomic layer deposition of ScSi on itself. The slab was cut from the crystal at rev-vdW-DF2's lattice (a = 3.975, b = 9.870, c = 3.658 Å), and is 7.6 Å thick, with its lowest 50% of atoms held and Sc and Si outermost. In rev-vdW-DF2 it had the lowest surface energy of 26 endings of 9 low-index faces that aren't polar, each in its smallest cell, at chemical potentials midway between those of the film's equilibria with its two neighbouring solids. In rev-vdW-DF2's tests of this slab with Cl, CO and an adatom, a finer k-mesh than the energies' moved an energy of adsorption by up to 0.01 eV (0.6%), a wider cell (where the site was the same) by 0.007 eV (0.3%), and more held layers by 0.02 eV (1.1%), where the percentages are of those energies' mean size. Its low work function can bring the program's warning of density in the vacuum, but 7.5 Å more vacuum moved the energies of HN(CH₃)₂, CH₃ and Br by at most 0.001 eV (0.1% of their binding).", "method": "Plane-wave PAW DFT. rev-vdW-DF2 made the structures and vibrations, from starts that learned potentials proposed, and r²SCAN+rVV10, optB88-vdW and RPBE are single points on those structures. optB88-vdW is close kin to rev-vdW-DF2, so their agreement shows little, and RPBE has no dispersion, so it binds large fragments too weakly. A star marks what is adsorbed. Each fragment is alone in its cell on a clean face, where a film that grows is crowded and rough. Energies are electronic, with no zero-point energy unless they say so. The slab is Sc32Si32, with its lowest 32 atoms held, in a cell of 1.16 nm² by 27.5 Å, with a dipole correction. Its k-mesh is 2×2 shifted for structures and 3×3 for energies, which are extrapolated from a Gaussian smearing of 0.2 eV. Each energy had a search for lower electronic states. rev-vdW-DF2's also tested for a magnet, and the other methods have spin only where it found one. Free molecules and solids were relaxed in rev-vdW-DF2 too, in cells and meshes of their own, and each method has one cutoff for them and the slab. Atoms count as bonded within 1.22 times the sum of their covalent radii plus 0.1 Å, and hollows of different stacking aren't told apart. Wavenumbers are with the slab held still, so by the reduced mass the stretch of a bond to one of its atoms is too low, by up to about half where that atom is much the lighter.", "search": "The learned potential PET-MAD relaxed 112 starts, which were made by bringing the free molecule down onto the face, so a form that lies behind a barrier isn't among them. Another learned potential relaxed 144 more starts. DFT relaxed 2 of the proposed structures.", "known_errors": ["Against 9 binding energies of H, O and small molecules on Ru, Rh and Ir, derived from measurements, the mean absolute error was 0.33 eV (29% of the mean size) in rev-vdW-DF2, 0.49 (43%) in r²SCAN+rVV10, 0.33 (29%) in optB88-vdW and 0.29 (25%) in RPBE. In rev-vdW-DF2, all of them were too strong. RPBE's error is mostly that of NH₃ and two alkanes, which it binds too weakly or not at all. In rev-vdW-DF2, 7 differences between them of over 0.2 eV (0.61 on average) were 25% off, and 100% had the right sign. So rev-vdW-DF2 missed our pass mark (0.2 eV and 25%, with differences under 50% off and 85% right in sign). Trends between faces are barely tested. No measured case had a halogen, a precursor or a large ligand, or was on Mo or a compound.", "A random 75 early fragments were searched again, about three times as hard and from another seed. In rev-vdW-DF2 that found a state over 0.1 eV lower (3% of a mean formation energy) in 6 of them, by at most 0.8 eV. The larger ones among them had had about 50 to 65 starts on PET-MAD, where later ones have 112."], "first_starts_that_became_something_else_on_PET-MAD": {"SiI3* + I*": 50, "4 I* + Si*": 44, "SiI* + 3 I*": 15, "SiI2* + 2 I*": 3}, "outcome": "No minimum was found in which it stays whole. In rev-vdW-DF2 the lowest of its starts relaxed to SiI3* + I*.", "run_times": ["a search for a fragment's poses with the learned potential PET-MAD (69 atoms): 400 s on 16 vCPUs (Intel Xeon).", "relaxations with a learned potential, and not DFT (69 atoms): 40 s on one shared H100.", "rev-vdW-DF2 relaxation of a slab, 3 runs (64 to 69 atoms): 66 to 209 s each on 16 vCPUs (AMD EPYC, Intel Xeon).", "rev-vdW-DF2 single point on a slab, with a search for lower electronic states, 2 runs (64 atoms): 44 to 457 s each on 16 vCPUs (Intel Xeon).", "r²SCAN+rVV10 single point on a slab, with a search for lower electronic states (64 atoms): 309 s on 16 vCPUs (Intel Xeon).", "optB88-vdW single point on a slab, with a search for lower electronic states (64 atoms): 57 s on 16 vCPUs (Intel Xeon).", "RPBE single point on a slab, with a search for lower electronic states (64 atoms): 38 s on 16 vCPUs (AMD EPYC)."]}